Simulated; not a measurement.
{"formula": "Ba2Sc2Sb2As", "space_group": "I4/mmm", "property": "orbital make-up of the electronic states", "method": {"name": "r²SCAN+rVV10, with Löwdin's projections of the states", "program": "our DFT code", "known_error": "In our tests on 61 crystals, our DFT code and VASP agreed within 0.05 eV on a centre and 1 point on a share nine times in ten, but another choice of orbitals often changes a share by 10 to 60% of itself, and typically moves a centre by 0.1 eV, or by 0.3 for an early metal's d and 0.7 for a metal's p."}, "notes": ["Our DFT code projects the states on free atoms' orbitals, made orthogonal by Löwdin's method, and our own script averages over energy, so counts and shares are approximate.", "A shell's centre is the mean energy of the middle 80% of its filled states, over all its element's atoms, and its marks are the means around their 10% and 90% points. Its count includes its share of the bonds, so a formally empty shell has one too.", "Energies are from the Fermi level, and states are counted down to −17 eV. A shell may have gaps between its marks, so its centre is a mean and needn't be a level. Weight in a distant band can pull a mark far out, and the centre too.", "Densities of states are of both spins, and are converged to about 5%, except beside narrow peaks and in dips. Those at the Fermi level are averaged over about 0.1 eV, so beside a steep edge they take in its tail.", "The rest of the states lies in shells that aren't named, such as most elements' outer s, or in no orbital, as between the atoms. Most metals' empty p shells aren't projected on, so their neighbours' counts and shares take in part of that weight.", "The empty d shell of Ba is projected on for the shares, and not for the counts.", "The d shells of Ba and Sc are wide enough to take in part of the neighbours' states, so their weight in the filled states and at the Fermi level can be too high.", "These states are calculated without spin–orbit coupling, which would split Ba 5p and Sb 5p."], "values": {"filled_shells": {"Ba 5p": {"electrons_per_atom": 6.0, "centre_eV": -14.69, "lower_mark_eV": -14.9, "upper_mark_eV": -14.4}, "Sc 3d": {"electrons_per_atom": 1.8, "centre_eV": -2.76, "lower_mark_eV": null, "upper_mark_eV": -0.5}, "Sb 5s": {"electrons_per_atom": 1.7, "centre_eV": -9.5, "lower_mark_eV": -9.7, "upper_mark_eV": -8.7}, "Sb 5p": {"electrons_per_atom": 4.5, "centre_eV": -2.67, "lower_mark_eV": -4.0, "upper_mark_eV": -1.7}, "As 4s": {"electrons_per_atom": 1.6, "centre_eV": -11.58, "lower_mark_eV": -12.9, "upper_mark_eV": -10.2}, "As 4p": {"electrons_per_atom": 4.2, "centre_eV": -3.63, "lower_mark_eV": -4.9, "upper_mark_eV": -2.1}}, "states_at_the_fermi_level_per_eV_per_atom": 0.84, "mean_states_per_eV_per_atom_in_ranges_from_the_fermi_level": {"−1.5 to 0 eV": 0.17, "−0.3 to 0 eV": 0.37, "0 to 0.3 eV": 1.43, "0 to 1.5 eV": 1.2}, "shares_at_the_fermi_level_percent": {"Sc 3d": 52, "Ba 5d": 37, "Sb 5p": 3, "As 4p": 2, "the rest": 7}, "states_at_the_fermi_level_per_eV_per_atom_of_its_element": {"Ba 5d": 1.08, "Sc 3d": 1.52, "Sb 5s": 0.012, "Sb 5p": 0.086, "As 4s": 0.004, "As 4p": 0.095}}, "structure": {"cell": {"a": 5.041, "c": 17.636}, "sites": [["Ba", "4e", 0, 0, 0.1763], ["Sc", "4c", 0, 0.5, 0], ["Sb", "4e", 0, 0, 0.3837], ["As", "2a", 0, 0, 0]], "relaxed_in": "r²SCAN+rVV10", "starting_structure": "a calculated one from the Alexandria database"}, "ground_state": {"method": "r²SCAN+rVV10", "program": "our DFT code", "energy_above_hull_meV_per_atom": 95, "magnetic_order": "none"}, "notes_on_the_results": {"notes": ["Part of Sc 3d lies far down, among the s bands, which pull its lower mark down to −7.2 eV, so that isn't given as a value.", "Within 1.5 eV of the Fermi level the density of states, per eV and atom and averaged over about 0.1 eV, is highest (1.58) at +0.40 eV. It stays above half of that from −0.03 to +0.83 eV. Within 1.5 eV of the Fermi level it is lowest (0.022) at −0.70 eV."]}, "run_times": {"this_property": ["Our DFT code, r²SCAN+rVV10 single point with density of states, 2 runs (7 atoms, 8×8×8 k-mesh, 14×14×14 k-mesh for the density of states): 20 s each on 16 vCPUs (AMD EPYC).", "Of these, the runs added for the analysis of the shells (methods run: r²SCAN+rVV10) used 5.3 vCPU-minutes.", "Of these, the runs added for the analysis of the Fermi level (methods run: r²SCAN+rVV10) used 5.3 vCPU-minutes.", "A calculation may also rest on runs that weren't added for it."]}}